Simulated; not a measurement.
{"formula": "Ba2Ca2BiSbN", "space_group": "I4mm", "property": "electric field gradients and quadrupole couplings", "method": {"name": "r²SCAN+rVV10", "program": "dft", "known_error": "In our tests on 74 crystals, 83 quadrupole couplings of various elements lay typically 10% from the measured ones, and within 25% four times in five, though small ones can be far off."}, "notes": ["The gradients are for atoms at rest. Vzz is the tensor's principal value of largest size. A coupling is the size of eQVzz/h, for the isotope's tabulated quadrupole moment Q (Stone, IAEA, INDC(NDS)-0833, 2021, and for Bi arXiv:2503.19488). A site's number counts its element's sites in the structure's order. The gradients are calculated with harder PAW data than usual, which can change the gradients at elements other than Bi by about a tenth.", "Spin–orbit coupling is left out, which can move the gradients at and beside Bi and Sb. In our tests it moved some heavy elements' by next to nothing, and Bi's in Bi₂Se₃ by over half."], "structure": {"cell": {"a": 4.974, "c": 17.603}, "sites": [["Ba", "2a", 0, 0, 0], ["Ba", "2a", 0, 0, 0.3228], ["Ca", "4b", 0, 0.5, 0.1591], ["Bi", "2a", 0, 0, 0.7891], ["Sb", "2a", 0, 0, 0.5337], ["N", "2a", 0, 0, 0.1609]], "relaxed_in": "r²SCAN+rVV10", "starting_structure": "a calculated one from the Open Quantum Materials Database"}, "values": {"sites": {"Ba1": {"Vzz_1e21_V_per_m2": -4.14, "asymmetry": 0.0, "isotope": "137Ba", "quadrupole_coupling_size_MHz": 23.6, "highest_NQR_line_MHz": 11.8}, "Ba2": {"Vzz_1e21_V_per_m2": -5.55, "asymmetry": 0.0, "isotope": "137Ba", "quadrupole_coupling_size_MHz": 31.6, "highest_NQR_line_MHz": 15.8}, "Ca": {"Vzz_1e21_V_per_m2": -6.42, "asymmetry": 0.08, "isotope": "43Ca", "quadrupole_coupling_size_MHz": 6.33, "highest_NQR_line_MHz": 1.36}, "Bi": {"Vzz_1e21_V_per_m2": 5.98, "asymmetry": 0.0, "Vzz_axis": "along c (towards a neighbouring Ba)", "isotope": "209Bi", "quadrupole_coupling_size_MHz": 61.0, "highest_NQR_line_MHz": 10.2}, "Sb": {"Vzz_1e21_V_per_m2": 5.06, "asymmetry": 0.0, "isotope": "121Sb", "quadrupole_coupling_size_MHz": 66.4, "highest_NQR_line_MHz": 19.9}, "N": {"Vzz_1e21_V_per_m2": 0.98, "asymmetry": 0.0, "isotope": "14N", "quadrupole_coupling_size_MHz": 0.486, "highest_NQR_line_MHz": 0.364}}}, "ground_state": {"method": "r²SCAN+rVV10", "program": "dft", "energy_above_hull_meV_per_atom": 64, "magnetic_order": "none"}, "notes_on_the_results": {"notes": ["By Löwdin's projections, Bi's p orbital along the axis of Vzz holds 1.32 electrons, and the two across it 1.30 each on average. These counts move charge from anions to cations, so they compare only between sites with like neighbours, and to about 0.03 electron. In our tests an imbalance of under 0.2 electron followed the gradient poorly.", "At Ba1, Ba2, Ca, Sb and N, a coarser mesh of k-points may change the gradient by up to a quarter, or by 0.04 × 10²¹ V/m² where it is small."]}, "run_times": {"this_property": ["r²SCAN+rVV10 single point with electric field gradients, 2 runs (7 atoms, 800 eV cutoff): 38 s (972 k-points) and 61 s (1,944 k-points) on 16 vCPUs (AMD EPYC).", "r²SCAN+rVV10 single point (7 atoms, 392 k-points): 37 s on 4 vCPUs (AMD EPYC).", "Together these used 29 vCPU-minutes."]}}